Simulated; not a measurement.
{"series": "cyclo[CH(O)CHCHCHCH]* → (Cp)* + O* (Cp is cyclopentadienyl, C5H5), on the clean faces of conductors", "what_changes": "the face", "about": "These values are gathered from the members' own records, and the series may have further members that aren't given here. A pair of members is compared in the methods that have both. The methods disagree on it if two put it in opposite orders, each by more than any stated margin, and it's otherwise too close to tell if one is within that margin. Signs are counted likewise. A percentage is null where the mean size is within the margin. Agreement between methods doesn't show that they're right.", "quantities": [{"quantity": "the reaction's energy, in eV", "methods_and_checks": ["Plane-wave PAW DFT. rev-vdW-DF2 made the structures and vibrations, from starts that learned potentials proposed, and r²SCAN+rVV10, optB88-vdW and RPBE are single points on those structures. optB88-vdW is close kin to rev-vdW-DF2, so their agreement shows little, and RPBE has no dispersion, so it binds large fragments too weakly. A star marks what is adsorbed. Each fragment is alone in its cell on a clean face, where a film that grows is crowded and rough. Energies are electronic, with no zero-point energy unless they say so. Against 9 binding energies of H, O and small molecules on Ru, Rh and Ir, derived from measurements, the mean absolute error was 0.33 eV (29% of the mean size) in rev-vdW-DF2, 0.49 (43%) in r²SCAN+rVV10, 0.33 (29%) in optB88-vdW and 0.29 (25%) in RPBE. In rev-vdW-DF2, all of them were too strong. RPBE's error is mostly that of NH₃ and two alkanes, which it binds too weakly or not at all. In rev-vdW-DF2, 7 differences between them of over 0.2 eV (0.61 on average) were 25% off, and 100% had the right sign. So rev-vdW-DF2 missed our pass mark (0.2 eV and 25%, with differences under 50% off and 85% right in sign). Trends between faces are barely tested. No measured case had a halogen, a precursor or a large ligand, or was on Mo or a compound."], "members": [{"member": "Co(0001)", "rev-vdW-DF2": -1.14, "r²SCAN+rVV10": -0.75, "optB88-vdW": -1.17, "RPBE": -1.13}, {"member": "Cu(111)", "rev-vdW-DF2": -0.62, "r²SCAN+rVV10": -0.79, "optB88-vdW": -0.63, "RPBE": -0.6}, {"member": "Ir(100)", "rev-vdW-DF2": -0.77, "r²SCAN+rVV10": -0.75, "optB88-vdW": -0.76, "RPBE": -0.81}, {"member": "Ir(111)", "rev-vdW-DF2": -0.43, "r²SCAN+rVV10": -0.5, "optB88-vdW": -0.4, "RPBE": -0.38}, {"member": "Ir(211)", "rev-vdW-DF2": -0.89, "r²SCAN+rVV10": -0.93, "optB88-vdW": -0.87, "RPBE": -0.9}, {"member": "Mo(110)", "rev-vdW-DF2": -1.64, "r²SCAN+rVV10": -1.73, "optB88-vdW": -1.65, "RPBE": -1.65}, {"member": "Mo(111)", "rev-vdW-DF2": -1.4, "r²SCAN+rVV10": -1.45, "optB88-vdW": -1.45, "RPBE": -1.38}, {"member": "Mo(321)", "rev-vdW-DF2": -1.87, "r²SCAN+rVV10": -2.01, "optB88-vdW": -1.93, "RPBE": -2.06}, {"member": "Ni(111)", "rev-vdW-DF2": -1.08, "r²SCAN+rVV10": -1.06, "optB88-vdW": -1.05, "RPBE": -1.07}, {"member": "Pt(111)", "rev-vdW-DF2": -0.2, "r²SCAN+rVV10": -0.33, "optB88-vdW": -0.17, "RPBE": -0.06}, {"member": "Rh(100)", "rev-vdW-DF2": -0.8, "r²SCAN+rVV10": -0.86, "optB88-vdW": -0.77, "RPBE": -0.74}, {"member": "Rh(111)", "rev-vdW-DF2": -0.99, "r²SCAN+rVV10": -1.1, "optB88-vdW": -0.97, "RPBE": -0.95}, {"member": "Rh(211)", "rev-vdW-DF2": -0.91, "r²SCAN+rVV10": -0.93, "optB88-vdW": -0.89, "RPBE": -0.92}, {"member": "Ru(0001)", "rev-vdW-DF2": -1.49, "r²SCAN+rVV10": -1.61, "optB88-vdW": -1.48, "RPBE": -1.37}, {"member": "Ru(10-11)", "rev-vdW-DF2": -1.26, "r²SCAN+rVV10": -1.35, "optB88-vdW": -1.15, "RPBE": -1.2}, {"member": "Ru(10-15)", "rev-vdW-DF2": -1.47, "r²SCAN+rVV10": -1.57, "optB88-vdW": -1.4, "RPBE": -1.39}, {"member": "W(110)", "rev-vdW-DF2": -1.51, "r²SCAN+rVV10": -1.64, "optB88-vdW": -1.49, "RPBE": -1.52}], "agreement": {"margin": 0.05, "all methods but RPBE": {"on_each_member's_sign": {"agree": 17, "disagree": 0}, "on_each_pair's_order": {"agree": 118, "disagree": 5, "too_close_to_tell": 13}}, "all methods": {"on_each_member's_sign": {"agree": 17, "disagree": 0}, "on_each_pair's_order": {"agree": 116, "disagree": 6, "too_close_to_tell": 14}}, "r²SCAN+rVV10 against rev-vdW-DF2": {"on_each_member's_sign": {"agree": 17, "disagree": 0}, "on_each_pair's_order": {"agree": 122, "disagree": 5, "too_close_to_tell": 9}, "mean_difference": -0.0524, "mean_absolute_difference_as_percent_of_the_mean_size": 9.5, "mean_absolute_difference_in_changes_between_members_as_percent_of_their_mean_size": 21.4}, "optB88-vdW against rev-vdW-DF2": {"on_each_member's_sign": {"agree": 17, "disagree": 0}, "on_each_pair's_order": {"agree": 127, "disagree": 0, "too_close_to_tell": 9}, "mean_difference": 0.0141, "mean_absolute_difference_as_percent_of_the_mean_size": 3.0, "mean_absolute_difference_in_changes_between_members_as_percent_of_their_mean_size": 8.4}, "RPBE against rev-vdW-DF2": {"on_each_member's_sign": {"agree": 17, "disagree": 0}, "on_each_pair's_order": {"agree": 127, "disagree": 0, "too_close_to_tell": 9}, "mean_difference": 0.02, "mean_absolute_difference_as_percent_of_the_mean_size": 4.8, "mean_absolute_difference_in_changes_between_members_as_percent_of_their_mean_size": 14.5}}}, {"quantity": "the barrier, as the rise from the reactants to the highest of them, the top and the products, in eV", "methods_and_checks": ["Plane-wave PAW DFT. rev-vdW-DF2 made the structures and vibrations, from starts that learned potentials proposed, and r²SCAN+rVV10, optB88-vdW and RPBE are single points on those structures. optB88-vdW is close kin to rev-vdW-DF2, so their agreement shows little, and RPBE has no dispersion, so it binds large fragments too weakly. A star marks what is adsorbed. Each fragment is alone in its cell on a clean face, where a film that grows is crowded and rough. Energies are electronic, with no zero-point energy unless they say so. Against 15 barriers of small molecules on Ru, Rh, Ir and NiAl, derived from measurements (three are those of functionals that match molecular beams, one of them RPBE), the mean absolute error was 0.41 eV (46% of the mean size) in rev-vdW-DF2, 0.50 (55%) in r²SCAN+rVV10, 0.35 (39%) in optB88-vdW and 0.16 (18%) in RPBE. On average rev-vdW-DF2 put the 7 from the gas 0.56 eV (77%) too low, the 5 splittings on the surface 0.29 eV (31%) too low and the 3 recombinations 0.28 eV (22%) too high. In rev-vdW-DF2, 29 differences between them of over 0.2 eV (0.87 on average) were 58% off, and 86% had the right sign. So rev-vdW-DF2 missed our pass mark (0.2 eV and 25%, with differences under 50% off and 85% right in sign). RPBE met it. Trends between faces are barely tested. No measured case had a halogen, a precursor or a large ligand, or was on Mo or a silicide."], "members": [{"member": "Co(0001)", "rev-vdW-DF2": 0.38, "r²SCAN+rVV10": 0.8, "optB88-vdW": 0.34, "RPBE": 0.43}, {"member": "Cu(111)", "rev-vdW-DF2": 0.42, "r²SCAN+rVV10": 0.52, "optB88-vdW": 0.35, "RPBE": 0.35}, {"member": "Ir(100)", "rev-vdW-DF2": 0.61, "r²SCAN+rVV10": 0.76, "optB88-vdW": 0.6, "RPBE": 0.65}, {"member": "Ir(111)", "rev-vdW-DF2": 1.03, "r²SCAN+rVV10": 1.07, "optB88-vdW": 1.03, "RPBE": 1.15}, {"member": "Ir(211)", "rev-vdW-DF2": 1.15, "r²SCAN+rVV10": 1.17, "optB88-vdW": 1.17, "RPBE": 1.4}, {"member": "Mo(110)", "rev-vdW-DF2": 0.22, "r²SCAN+rVV10": 0.23, "optB88-vdW": 0.2, "RPBE": 0.28}, {"member": "Mo(111)", "rev-vdW-DF2": 0.27, "r²SCAN+rVV10": 0.24, "optB88-vdW": 0.3, "RPBE": 0.58}, {"member": "Mo(321)", "rev-vdW-DF2": 0.25, "r²SCAN+rVV10": 0.31, "optB88-vdW": 0.23, "RPBE": 0.25}, {"member": "Ni(111)", "rev-vdW-DF2": 0.41, "r²SCAN+rVV10": 0.46, "optB88-vdW": 0.41, "RPBE": 0.48}, {"member": "Pt(111)", "rev-vdW-DF2": 1.06, "r²SCAN+rVV10": 1.06, "optB88-vdW": 1.07, "RPBE": 1.24}, {"member": "Rh(100)", "rev-vdW-DF2": 0.69, "r²SCAN+rVV10": 0.78, "optB88-vdW": 0.71, "RPBE": 0.75}, {"member": "Rh(111)", "rev-vdW-DF2": 0.56, "r²SCAN+rVV10": 0.57, "optB88-vdW": 0.56, "RPBE": 0.66}, {"member": "Rh(211)", "rev-vdW-DF2": 0.53, "r²SCAN+rVV10": 0.51, "optB88-vdW": 0.54, "RPBE": 0.79}, {"member": "Ru(0001)", "rev-vdW-DF2": 0.23, "r²SCAN+rVV10": 0.25, "optB88-vdW": 0.22, "RPBE": 0.38}, {"member": "Ru(10-11)", "rev-vdW-DF2": 0.55, "r²SCAN+rVV10": 0.62, "optB88-vdW": 0.57, "RPBE": 0.58}, {"member": "Ru(10-15)", "rev-vdW-DF2": 0.17, "r²SCAN+rVV10": 0.15, "optB88-vdW": 0.19, "RPBE": 0.41}, {"member": "W(110)", "rev-vdW-DF2": 0.25, "r²SCAN+rVV10": 0.28, "optB88-vdW": 0.22, "RPBE": 0.27}], "agreement": {"margin": 0.05, "all methods but RPBE": {"on_each_member's_sign": {"agree": 17, "disagree": 0}, "on_each_pair's_order": {"agree": 102, "disagree": 6, "too_close_to_tell": 28}}, "all methods": {"on_each_member's_sign": {"agree": 17, "disagree": 0}, "on_each_pair's_order": {"agree": 94, "disagree": 17, "too_close_to_tell": 25}}, "r²SCAN+rVV10 against rev-vdW-DF2": {"on_each_member's_sign": {"agree": 17, "disagree": 0}, "on_each_pair's_order": {"agree": 108, "disagree": 3, "too_close_to_tell": 25}, "mean_difference": 0.0588, "mean_absolute_difference_as_percent_of_the_mean_size": 13.0, "mean_absolute_difference_in_changes_between_members_as_percent_of_their_mean_size": 27.4}, "optB88-vdW against rev-vdW-DF2": {"on_each_member's_sign": {"agree": 17, "disagree": 0}, "on_each_pair's_order": {"agree": 111, "disagree": 0, "too_close_to_tell": 25}, "mean_difference": -0.00412, "mean_absolute_difference_as_percent_of_the_mean_size": 3.8, "mean_absolute_difference_in_changes_between_members_as_percent_of_their_mean_size": 8.4}, "RPBE against rev-vdW-DF2": {"on_each_member's_sign": {"agree": 17, "disagree": 0}, "on_each_pair's_order": {"agree": 104, "disagree": 7, "too_close_to_tell": 25}, "mean_difference": 0.11, "mean_absolute_difference_as_percent_of_the_mean_size": 22.9, "mean_absolute_difference_in_changes_between_members_as_percent_of_their_mean_size": 35.4}}}]}